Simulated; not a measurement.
{"formula": "La12Ni6Ga", "space_group": "Im-3", "property": "orbital make-up of the electronic states", "method": {"name": "r²SCAN, with Löwdin's projections of the states", "program": "our DFT code", "known_error": "In our tests on 61 crystals, our DFT code and VASP agreed within 0.05 eV on a centre and 1 point on a share nine times in ten, but another choice of orbitals often changes a share by 10 to 60% of itself, and typically moves a centre by 0.1 eV, or by 0.3 for an early metal's d and 0.7 for a metal's p."}, "notes": ["Our DFT code projects the states on free atoms' orbitals, made orthogonal by Löwdin's method, and our own script averages over energy, so counts and shares are approximate.", "A shell's centre is the mean energy of the middle 80% of its filled states, over all its element's atoms, and its marks are the means around their 10% and 90% points. Its count includes its share of the bonds, so a formally empty shell has one too.", "Energies are from the Fermi level, and states are counted down to −12 eV, or −17 for La 5d, Ga 4s and Ga 4p. A shell may have gaps between its marks, so its centre is a mean and needn't be a level. Weight in a distant band can pull a mark far out, and the centre too.", "Densities of states are of both spins, and are converged to about 5%, except beside narrow peaks and in dips. Those at the Fermi level are averaged over about 0.1 eV, so beside a steep edge they take in its tail.", "The rest of the states lies in shells that aren't named, such as most elements' outer s, or in no orbital, as between the atoms. Most metals' empty p shells aren't projected on, so their neighbours' counts and shares take in part of that weight.", "The d shell of La is wide enough to take in part of the neighbours' states, so its weight in the filled states and at the Fermi level can be too high.", "The f shell of La is empty in the free atom, so its count is mixed in from other states, and its weight in the filled states and at the Fermi level depends much on the projection."], "structure": {"cell": {"a": 10.156}, "sites": [["La", "24g", 0, 0.1807, 0.3092], ["Ni", "12e", 0.1265, 0, 0.5], ["Ga", "2a", 0, 0, 0]], "relaxed_in": "r²SCAN", "starting_structure": "a calculated one from the Alexandria database"}, "values": {"filled_shells": {"La 5d": {"electrons_per_atom": 2.3, "centre_eV": -1.63, "lower_mark_eV": -3.2, "upper_mark_eV": -0.3}, "La 4f": {"electrons_per_atom": 0.2, "centre_eV": -1.45, "lower_mark_eV": -2.7, "upper_mark_eV": -0.2}, "Ni 3d": {"electrons_per_atom": 8.8, "centre_eV": -2.15, "lower_mark_eV": -2.7, "upper_mark_eV": -1.4}, "Ga 4s": {"electrons_per_atom": 1.3, "centre_eV": -5.82, "lower_mark_eV": -5.9, "upper_mark_eV": -4.2}, "Ga 4p": {"electrons_per_atom": 2.2, "centre_eV": -1.21, "lower_mark_eV": -2.4, "upper_mark_eV": -0.5}}, "states_at_the_fermi_level_per_eV_per_atom": 0.96, "mean_states_per_eV_per_atom_in_ranges_from_the_fermi_level": {"−1.5 to 0 eV": 0.9, "−0.3 to 0 eV": 0.62, "0 to 0.3 eV": 1.16, "0 to 1.5 eV": 1.29}, "shares_at_the_fermi_level_percent": {"La 5d": 66, "Ni 3d": 8, "La 4f": 7, "Ga 4p": 2, "the rest": 16}, "states_at_the_fermi_level_per_eV_per_atom_of_its_element": {"La 5d": 1.0, "La 4f": 0.11, "Ni 3d": 0.25, "Ga 4s": 0.047, "Ga 4p": 0.41}}, "ground_state": {"method": "r²SCAN", "program": "our DFT code", "energy_above_hull_meV_per_atom": 0, "magnetic_order": "none"}, "notes_on_the_results": {"notes": ["Within 1.5 eV of the Fermi level the density of states, per eV and atom and averaged over about 0.1 eV, is highest (1.72) at the upper end of that range. Within 1.5 eV of the Fermi level it is lowest (0.48) at −0.25 eV."]}, "run_times": {"this_property": ["Our DFT code, r²SCAN single point with density of states (19 atoms, 5×5×5 k-mesh, 9×9×9 k-mesh for the density of states): 39 s on 16 vCPUs (AMD EPYC)."]}}